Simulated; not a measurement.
{"formula": "FeAl3", "space_group": "P4_2/mnm", "property": "point defect", "of": {"defect": "Al vacancy", "site": ["Al", "4c", 0, 0.5, 0]}, "method": {"name": "r²SCAN supercell at one k-point, searched from several starting structures in PBEsol, corrected for its size, and set against HSE06's band edges", "program": "VASP 6.6.1, with our DFT code for the band edges and the permittivity, and pydefect 0.10.1 for the correction"}, "notes": ["HSE06 may make the gap of a non-magnetic compound of Fe far too wide, as it does pyrite's by over 1 eV, so levels may lie nearer one edge or both than is given. The edges' error also passes into the formation energies of charged states, and of those with a shallow or localised carrier.", "The remaining notes are on the crystal's structure and ground state.", "r²SCAN puts the magnetic metals Cr, Fe and Co too low in energy beside many of their compounds, so one that has been made can seem unstable, most of all where that element is among its competing phases.", "In an intermetallic compound, boride, carbide or silicide of a transition metal, the gap in r²SCAN can be too wide as well as too narrow."], "caution": "Some of these results are doubtful; see the notes after them.", "values": {"host_band_gap_eV": 0.66, "stable_charges": [-1, -2], "further_charges_may_be_stable": true, "transition_levels": [{"charges": "-1/-2", "above_valence_band_eV": null, "below_conduction_band_eV": null}], "formation_energy_with_fermi_level_at_valence_band_top_eV": {"-1": null, "-2": 3.38, "-3": 4.12}, "formation_energy_with_fermi_level_in_mid_gap_eV": 2.72, "growth_for_these_energies": {"favours_the_defect": "most", "chemical_potentials_from_elements_at_0_K_eV": {"Al": -0.15}, "in_equilibrium_with": ["the phases into which the crystal would decompose, in its place", "solid FeAl₂ (structure by analogy)", "solid Fe₄Al₁₃ from the Materials Project"]}, "unpaired_electrons": {"-2": 1}}, "structure": {"cell": {"a": 6.239, "c": 6.265}, "sites": [["Fe", "4f", 0.1544, 0.1544, 0], ["Al", "4c", 0, 0.5, 0], ["Al", "8j", 0.344, 0.344, 0.2628]], "relaxed_in": "r²SCAN", "starting_structure": "a calculated one from the Alexandria database"}, "ground_state": {"method": "r²SCAN", "program": "our DFT code", "energy_above_hull_meV_per_atom": 19, "magnetic_order": "none"}, "notes_on_the_results": {"notes": ["Charges from +3 to −3 were calculated, in a supercell of 64 atoms whose images lie 10.8 Å apart. There, at one mean-value k-point, away from Γ, VASP relaxed 16 defect structures with PBEsol, and then, with r²SCAN, the best at each charge that the defect held. A relaxation stops, often at its first step in the second functional, once it is predicted to gain under 4 meV more in the first or 8 meV in the second, and that gain is counted. One that runs out of steps may have up to 50 meV left. The size correction (after Kumagai and Oba) uses a static permittivity of 34 to 53 by axis. Of two sites it is on the one that is lowest at a charge of +1, by 0.37 eV in PBEsol. Its other charges were started only there, and on another site its levels may differ.", "Aligned by the mean electrostatic potential, HSE06's valence-band top lies 0.29 eV below r²SCAN's, and its conduction-band bottom 0.10 eV above r²SCAN's, whose gap is 0.27 eV with the supercell's settings. Unless it is said below, a deep level stays put while those edges move, so its depth changes by that edge's shift.", "The level (−1/−2) isn't given: a further hole may well be held like the one before it, but this method can't show how deeply. It isn't known whether the defect can turn positive.", "At a charge of −2, with one unpaired electron and 48% of the atoms' spin on one Fe, its 2 nearest Fe (at first 2.36 Å away) move about 0.15 Å outwards, and its 8 nearest Al (at first 2.79 to 2.87 Å away) move about 0.1 Å inwards.", "These energies put the crystal 19 meV per atom above its competing phases of other formulas, which is within the functional's error, so it is taken as level with them, which narrows the chemical potentials' range or fixes them.", "These further numbers aren't settled. A state at a charge of +2 isn't counted, since a carrier is too loosely held for this method to be trusted on its energy. If it is counted, then by r²SCAN's own states, at +3, +2, −2 and −3, (+2/−2) lies 0.15 eV above the valence-band top. A carrier in a wide orbital is counted from its band edge there, and moves with it from r²SCAN to HSE06. The energy of so spread a hole depends on the cell. At its one k-point, the perfect crystal's highest filled level lies 0.30 eV below the valence-band top.", "A separate search, for the crystal's doping limits, found this defect lower, with a formation energy at the valence-band top of 3.07 eV at a charge of +3 and 3.03 eV at +1, though perhaps on another site. So a stable charge or a level may be missing or wrong here. Whether a charge more positive than −1 is stable isn't known, since that turns on an energy that this method can't give.", "These numbers aren't settled, and are only for information. With the Fermi level at the valence-band top, the formation energy came out at 3.35 eV or less at a charge of 0 and 3.35 eV or less at −1. A bound isn't a run's energy, but that of the next charge with a weakly bound carrier added."], "on_the_method": {"known_error": "This sort of defect wasn't checked systematically, but donors' levels deeper than 0.1 eV were 0.4 eV from measured ones on average, and anion vacancies' 0.6 eV; formation energies were 0.5 eV off for Schottky and Frenkel pairs, nearly all in halides, and a like calculation of neutral oxygen vacancies was 0.8 eV off."}}, "run_times": {"this_property": ["Our DFT code, r²SCAN single point (16 atoms, 36 k-points): 6 s on 4 vCPUs (Intel Xeon Platinum 8488C).", "Our DFT code, HSE06 single point with band energies (16 atoms, 54 k-points, bands at 3 k-points): 60 s on 16 vCPUs (Intel Xeon).", "Our DFT code, r²SCAN single point with band energies (16 atoms, 5×5×5 k-mesh, bands at 4 k-points): 8 s on 4 vCPUs (Intel Xeon 6975P-C).", "Our DFT code, r²SCAN DFPT Γ-point phonons, permittivity and Born charges with their ground state (16 atoms, 5×5×5 k-mesh, further k-points of its own for the field's response): 42 s on 16 vCPUs (AMD EPYC).", "pydefect, finite-size charge corrections, 20 runs: 2 to 4 s each on 4 vCPUs (Intel Xeon), summing to 56 s.", "Its runs, timed or not, include those on the perfect crystal, and any on an element, but not those behind its hull of competing phases."]}}